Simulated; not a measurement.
{"formula": "HgP2", "space_group": "R3m", "property": "Seebeck coefficient against doping and temperature", "of": {"carriers": "electrons"}, "method": {"name": "Boltzmann equation at a constant relaxation time, on r²SCAN's bands with spin–orbit coupling and without rVV10", "program": "The DFT code and BoltzTraP2 26.3.1", "known_error": "In our tests on 18 doped crystals with gaps under 1 eV in r²SCAN, it missed 76 measured coefficients by 24 μV/K in the median, and nine in ten by under 100."}, "notes": ["BoltzTraP2 interpolated the bands from 600 k-points that symmetry leaves distinct, and misses further points near the edges by about 1 meV.", "Each mass is that of one parabolic band with as many electrons and the same conductivity or Seebeck coefficient. Those are of the electrons alone, and count the undoped crystal's own among them.", "The values without an axis are for grains of all orientations side by side.", "While one sign of carrier conducts, the coefficient depends on how the relaxation time changes with energy, and not on its length. The second set of values has scattering in proportion to the density of states, which in doped crystals missed measurements by more, nearly always falling short, and sometimes had the wrong sign.", "Doping only moves the Fermi level in the static crystal's bands, which is crude at 10²¹ per cm³. Phonon drag and polarons are left out, and whether the crystal can be so doped or so heated isn't calculated.", "The remaining notes are on the crystal's structure and ground state.", "Without spin–orbit coupling, a narrow gap in r²SCAN+rVV10 of a compound of Sb, Te, Hg or Tl can be too wide as well as too narrow."], "caution": "Some of these results are doubtful; see the notes after them.", "values": {"net_doping_per_cm3": [1e+18, 1e+19, 1e+20, 1e+21], "seebeck_coefficient_microvolt_per_K": {"300 K": [-474, -286, -133, -40], "600 K": [-526, -402, -220, -78], "900 K": [-164, -335, -273, -112]}, "seebeck_coefficient_with_scattering_by_density_of_states_microvolt_per_K": {"300 K": [-357, -177, -69, -21], "600 K": [-480, -303, -138, -40], "900 K": [-340, -336, -193, -60]}, "seebeck_coefficient_by_axis_microvolt_per_K": {"a": {"300 K": [-472, -283, -132, -41], "600 K": [-520, -402, -220, -79], "900 K": [-154, -332, -274, -115]}, "c": {"300 K": [-489, -298, -136, -35], "600 K": [-555, -403, -217, -69], "900 K": [-212, -352, -266, -100]}}, "conductivity_over_relaxation_time_1e18_per_ohm_m_s": {"300 K": [0.16, 1.5, 13, 110], "600 K": [0.15, 1.3, 12, 100], "900 K": [1.1, 1.7, 12, 98]}, "conductivity_over_relaxation_time_by_axis_1e18_per_ohm_m_s": {"a": {"300 K": [0.19, 1.9, 16, 130], "600 K": [0.19, 1.6, 15, 130], "900 K": [1.3, 2.1, 14, 120]}, "c": {"300 K": [0.078, 0.77, 7.4, 55], "600 K": [0.08, 0.7, 6.7, 52], "900 K": [0.52, 0.85, 6.1, 48]}}, "undoped_seebeck_coefficient_microvolt_per_K": {"600 K": -237, "900 K": -128}, "undoped_seebeck_coefficient_with_scattering_by_density_of_states_microvolt_per_K": {"600 K": -522, "900 K": -334}, "undoped_seebeck_coefficient_by_axis_microvolt_per_K": {"a": {"600 K": -208, "900 K": -118}, "c": {"600 K": -397, "900 K": -180}}, "undoped_conductivity_over_relaxation_time_1e18_per_ohm_m_s": {"600 K": 0.067, "900 K": 1.0}, "undoped_conductivity_over_relaxation_time_by_axis_1e18_per_ohm_m_s": {"a": {"600 K": 0.085, "900 K": 1.3}, "c": {"600 K": 0.031, "900 K": 0.5}}, "undoped_carriers_of_each_sign_per_cm3": {"600 K": 3.6e+17, "900 K": 5.9e+18}, "fermi_level_above_the_conduction_band_bottom_eV": {"300 K": [-0.07, 0.0, 0.08, 0.28], "600 K": [-0.21, -0.09, 0.04, 0.27], "900 K": [-0.24, -0.18, -0.01, 0.25]}, "conductivity_mass_in_electron_masses": {"300 K": [0.18, 0.19, 0.21, 0.26], "600 K": [0.21, 0.22, 0.23, 0.27], "900 K": [0.24, 0.24, 0.25, 0.29]}, "seebeck_mass_in_electron_masses": {"300 K": [0.86, 0.91, 1.1, 1.3], "600 K": [1.1, 1.1, 1.2, 1.3], "900 K": [1.3, 1.3, 1.3, 1.4]}, "highest_power_factor_over_relaxation_time_1e10_W_per_m_K2_s": {"300 K": 26, "600 K": 75, "900 K": 130}, "doping_at_that_power_factor_per_cm3": {"300 K": 3e+20, "600 K": 4e+20, "900 K": 6e+20}, "seebeck_coefficient_at_that_power_factor_microvolt_per_K": {"300 K": -85, "600 K": -133, "900 K": -145}, "with_a_coefficient_of_at_least_100_microvolt_per_K": {"highest_power_factor_over_relaxation_time_1e10_W_per_m_K2_s": {"300 K": 26}, "doping_at_that_power_factor_per_cm3": {"300 K": 2e+20}, "seebeck_coefficient_at_that_power_factor_microvolt_per_K": {"300 K": -100}}, "gap_of_these_bands_eV": 0.67}, "structure": {"cell": {"a": 3.263, "c": 22.164}, "sites": [["Hg", "3a", 0, 0, 0], ["P", "3a", 0, 0, 0.1975], ["P", "3a", 0, 0, 0.4753]], "relaxed_in": "r²SCAN+rVV10", "starting_structure": "a calculated one from the Alexandria database"}, "ground_state": {"method": "r²SCAN+rVV10", "program": "dft", "energy_above_hull_meV_per_atom": 41, "magnetic_order": "none"}, "notes_on_the_results": {"notes": ["The undoped crystal's own electrons and holes change the coefficient by 10 μV/K or more up to 10¹⁸ per cm³ at 600 K and up to 10¹⁹ at 900 K, and the second set's often at heavier doping and lower temperature too. Those values hang on the gap, and on giving electrons and holes the same relaxation time. r²SCAN usually makes a gap too narrow. HSE06 gives these bands a gap of 0.66 eV.", "The bands have a gap of 0.67 eV, against a gap of 0.72 eV without spin–orbit coupling.", "Within 0.3 eV of their bottom, the conduction bands have minima at the zone-boundary point k = (0, 0.5, 1) (3 valleys), at a point near k = (0.35, 0, 1.23) (6 valleys, 0.03 eV higher) and at the zone-boundary point k = (0.5, 0, 0.5) (3 valleys, 0.12 eV higher). Here k is in the reciprocal axes of the conventional cell. Valleys with a barrier of under 15 meV between them count as one.", "The undoped values hang on the gap, and the coefficient above all on the assumption that electrons and holes have the same relaxation time. At 300 K the gap is too wide for the sums to give them.", "The highest power factor is sought among the dopings of 10¹⁷ to 10²¹ per cm³ that give the coefficient the carriers' own sign, and leave the Fermi level within 0.5 eV of the gap. At 300 K its coefficient is under 100 μV/K in size, so the carriers' own conduction of heat would leave a poor thermoelectric.", "The remaining notes are on the crystal's structure and ground state.", "Another structure of this formula, one built by analogy with a form of CdP₂, in space group Pna2_1, lies 37 meV per atom below the crystal."]}, "run_times": {"this_property": ["r²SCAN single point, 2 runs (3 atoms): 5 s (144 k-points) and 8 s (722 k-points) on 4 vCPUs (AMD EPYC).", "r²SCAN single point with band energies, 2 runs (3 atoms, 432 k-points): 6 s (bands at 63 k-points) and 11 s (bands at 210 k-points) on 4 vCPUs (AMD EPYC).", "r²SCAN+SOC single point with band energies (3 atoms, 338 k-points, bands at 80 k-points): 11 s on 4 vCPUs (AMD EPYC).", "r²SCAN+SOC single point with band energies, 2 runs (3 atoms, 338 k-points): 9 s (bands at 298 k-points) and 9 s (bands at 262 k-points) on 16 vCPUs (AMD EPYC).", "BoltzTraP2, band interpolation and Boltzmann transport (3 atoms, 6 bands, 600 irreducible k-points): 8 s on 4 vCPUs (AMD EPYC).", "BoltzTraP2, band interpolation and search for valleys (3 atoms, 6 bands, 600 irreducible k-points): 7 s on 4 vCPUs (AMD EPYC).", "Together these used 8.5 vCPU-minutes."]}}